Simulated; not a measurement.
{"formula": "CaTa2O6", "space_group": "Pnma", "property": "band gap", "method": {"name": "HSE06, without phonons or spin–orbit coupling, but for the values that name the coupling", "program": "dft", "known_error": "In our tests on 35 oxides of early transition metals to which it gave over 4 eV, HSE06's gap was always wider than the measured one, mostly an edge of absorption, by 1.0 eV on average."}, "notes": ["The change that spin–orbit coupling makes to the gap is from HSE06 made self-consistent with it."], "values": {"band_gap_eV": 5.15, "gap_type": "direct", "valence_top_at": "Γ", "conduction_bottom_at": "Γ", "least_direct_gap_eV": 5.15, "band_gap_with_spin_orbit_eV": 5.12, "least_direct_gap_with_spin_orbit_eV": 5.12}, "measured": ["Measured on CaTa2O6 (phase not stated): band gap 4.0 eV."], "structure": {"cell": {"a": 11.093, "b": 7.505, "c": 5.363}, "sites": [["Ca", "4c", 0.0419, 0.25, 0.0416], ["Ta", "8d", 0.1411, 0.5056, 0.538], ["O", "4c", 0.1449, 0.25, 0.4479], ["O", "4c", 0.378, 0.25, 0.1631], ["O", "8d", 0.0241, 0.5406, 0.2712], ["O", "8d", 0.2122, 0.061, 0.8704]], "relaxed_in": "r²SCAN", "starting_structure": "a measured one from the Crystallography Open Database"}, "ground_state": {"method": "r²SCAN", "program": "dft", "energy_above_hull_meV_per_atom": 0, "band_gap_eV": 4.09, "band_gap_with_spin_orbit_eV": 4.06, "magnetic_order": "none"}, "run_times": {"this_property": ["HSE06 single point with band energies, 2 runs (36 atoms, bands at 1 k-point): 97 s (12 k-points) and 2.5 min (18 k-points) on 16 vCPUs (Intel Xeon).", "HSE06+SOC single point with band energies (36 atoms, 12 k-points, bands at 1 k-point): 13 min on 8 vCPUs (AMD EPYC).", "Together these used 2.8 vCPU-hours."]}}